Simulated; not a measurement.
{"formula": "Pu2Cl3F2", "space_group": "C2/m", "property": "magnetic ground state among collinear orders", "method": {"name": "r²SCAN+U (U = 1 eV on Pu)", "program": "dft", "known_error": "Our tests don't give its error for the magnetic order of a compound of Np or Pu, and it can choose the wrong order, or give one to a crystal that really has none."}, "notes": ["The moments are spins alone, and a site's is that within a sphere whose radius is about 0.4 of its atom's shortest bond.", "The values with spin–orbit coupling rest on a further run, with no atom moved and the spins started along c. All the others leave it out. A small change in an actinide's spin doesn't show that the coupling matters little.", "The moments on plutonium are the spins alone, without the orbital moment, which opposes the spin and is usually as large or larger. The real moments on plutonium, and their order, may be quite different, or they may vanish. With five 5f electrons plutonium's real moment is about 1 μB at most, and with six it is zero, so a larger spin here doesn't mean a larger real moment."], "caution": "Some of these results are doubtful; see the notes after them.", "structure": {"cell": {"a": 12.542, "b": 4.003, "c": 6.671, "beta": 99.79}, "sites": [["Pu", "4i", 0.3261, 0, 0.7923], ["Cl", "2a", 0, 0, 0], ["Cl", "4i", 0.1333, 0, 0.5005], ["F", "4i", 0.2622, 0, 0.1242]], "relaxed_in": "r²SCAN+U (U = 1 eV on Pu)", "starting_structure": "a calculated one from the Alexandria database"}, "values": {"magnetic_order": "ferromagnetic", "kind_of_order_is_decided_in_this_method": false, "net_moment_μB_per_formula_unit": 11.0, "magnetisation_T": 0.78, "site_moments_μB": {"Pu": 4.81}, "with_spin_orbit": {"sizes_of_spin_moments_μB": {"Pu": 4.65}, "net_spin_moment_μB_per_formula_unit": 10.72}, "without_it_on_the_same_k_points": {"sizes_of_spin_moments_μB": {"Pu": 4.81}, "net_spin_moment_μB_per_formula_unit": 11.0}, "list_of_orders": [{"order": "parallel spins", "energy_meV_per_magnetic_atom": 0}, {"order": "spins opposed in none of the Pu–Pu pairs at 4.00 Å, none at 4.12 Å, all at 4.76 Å, all at 6.08 Å and all at 6.35 Å", "energy_meV_per_magnetic_atom": 0.5}, {"order": "spins opposed in none of the Pu–Pu pairs at 4.00 Å, all at 4.12 Å, none at 4.76 Å, none at 6.08 Å and none at 6.35 Å", "energy_meV_per_magnetic_atom": 0.7}, {"order": "spins opposed in none of the Pu–Pu pairs at 4.00 Å, all at 4.12 Å, all at 4.76 Å, all at 6.08 Å and all at 6.35 Å", "energy_meV_per_magnetic_atom": 0.9}]}, "ground_state": {"method": "r²SCAN+U", "program": "dft", "energy_above_hull_meV_per_atom": 42}, "notes_on_the_results": {"notes": ["By their coarse meshes of k-points, the list's energies can be several meV off.", "The magnetic order is undecided, since the lowest states are too close to rank with confidence. One of them has opposed spins and no net moment, and the values are for another. The pairs that Cl bridges at over 140° are Pu–Cl–Pu at 6.21 Å (180°).", "This is the lowest state found from 16 collinear starts. The list's distances and energies, per Pu, are from rougher runs with fewer k-points, on the structure relaxed from parallel spins. With the full k-points, and relaxed only where that promised a gain, the best other state lies 0.5 meV per Pu higher. The gap depends on the order: in r²SCAN+U and on the same k-points, another state, with opposed spins and no net moment, has a gap that is 0.09 eV wider. The list leaves out further states, from +1.3 up.", "An order of the f orbitals strains the crystal by up to 1.5% and shifts atoms by up to 0.09 Å, which is averaged out in the structure that is given. Before that averaging, Pu has 3 F (1 at 2.38, 1 at 2.42 and 1 at 2.48 Å).", "The electrons with a U may settle in several states, and this is the lowest that a search found in this cell. The orbitals with a U have less symmetry than the starting structure, and the atoms were free to follow. An order of f orbitals can distort a crystal far more here than it really does. A run that starts from free atoms' orbitals, with high parallel spins, ends instead in a metal. That lies 5 meV per atom above the lowest state that a search of the orbitals finds, with both on a starting guess that a learned potential had relaxed and DFT hadn't."]}}